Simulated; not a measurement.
{"material": "amorphous Al₅₃Ba₂₂Hf₁₃Sr₁₂ oxide", "nominal_atomic_percent": {"Al": 22.13, "Ba": 9.19, "Hf": 5.43, "O": 58.25, "Sr": 5.01}, "how_its_cells_were_made": "The learned potential PET-MAD-S 1.6 cooled 6 melts of about 99 atoms (starting temperature 3700 to 4200 K) at 82 to 92 K/ps, with its pressure corrected to DFT's, to 45% of their starting temperature, and then to 300 K in a few ps. VASP, in r²SCAN+rVV10 without spin, then relaxed each glass's atoms and volume at 0 K. Springs kept the hot anions from pairing. So fast a quench leaves more disorder than a real glass has, and the composition may really crystallise or unmix.", "cell": "Number 2 of 6. One cell's values scatter about the glass's.", "atoms_in_the_cell": {"Al": 22, "Ba": 9, "Hf": 6, "O": 59, "Sr": 5}, "structure": {"method": "A learned potential's quench, last relaxed in r²SCAN+rVV10 by our DFT code.", "cubic_cell_side_angstrom": 11.288, "positions_angstrom": {"Al": [[8.08, 4.76, 10.67], [2.25, 7.18, 10.13], [2.04, 5.85, 1.77], [2.36, 9.92, 5.61], [4.67, 5.75, 3.3], [2.79, 7.63, 4.23], [8.66, 10.84, 7.44], [2.55, 1.91, 11.13], [9.47, 10.23, 10.46], [1.16, 5.57, 5.8], [5.38, 5.49, 6.11], [10.9, 3.25, 6.01], [4.07, 7.54, 7.25], [0.21, 0.63, 1.96], [6.42, 4.38, 8.73], [7.46, 5.19, 1.9], [0.78, 8.98, 2.9], [6.52, 11.05, 3.96], [8.32, 0.15, 1.89], [8.96, 9.26, 4.33], [4.07, 1.49, 5.23], [5.95, 8.4, 4.61]], "Ba": [[6.08, 1.21, 10.38], [6.62, 8.39, 1.3], [10.68, 6.67, 0.52], [10.28, 2.42, 9.44], [7.7, 2.56, 6.41], [8.95, 6.07, 5.36], [3.64, 10.9, 1.96], [7.14, 7.81, 8.64], [9.98, 3.39, 2.62]], "Hf": [[3.8, 9.67, 9.6], [5.39, 10.86, 6.97], [10.82, 0.53, 5.5], [10.72, 5.67, 8.3], [3.14, 3.85, 7.96], [1.0, 10.11, 10.75]], "O": [[2.44, 8.69, 11.07], [1.7, 7.46, 2.56], [9.79, 4.92, 10.06], [0.72, 1.94, 6.34], [2.63, 0.15, 10.75], [2.17, 9.4, 3.95], [9.28, 6.92, 7.98], [5.25, 4.7, 4.57], [5.63, 7.27, 6.1], [6.67, 5.65, 9.92], [3.99, 5.65, 7.21], [8.22, 10.47, 0.4], [8.29, 6.19, 0.73], [8.06, 4.67, 3.42], [6.43, 9.85, 5.56], [4.51, 7.45, 3.74], [4.37, 0.16, 8.64], [6.7, 0.8, 2.34], [0.72, 6.83, 9.36], [2.51, 5.99, 0.07], [0.41, 0.79, 3.69], [7.08, 0.3, 7.71], [0.81, 10.25, 1.63], [9.8, 1.01, 1.67], [3.42, 4.94, 2.38], [4.84, 3.73, 9.06], [6.7, 4.86, 7.07], [5.84, 5.8, 1.98], [9.75, 2.28, 5.01], [10.48, 8.78, 3.58], [0.2, 4.41, 4.86], [7.69, 8.01, 4.14], [3.56, 7.55, 9.0], [3.67, 1.73, 3.6], [5.57, 9.72, 3.28], [1.73, 9.84, 8.87], [10.77, 0.15, 10.32], [0.63, 4.87, 1.91], [0.87, 10.47, 6.25], [2.22, 2.75, 9.53], [9.33, 10.02, 5.95], [0.03, 6.71, 6.45], [1.3, 1.79, 1.15], [7.41, 3.77, 0.79], [1.37, 4.67, 7.38], [5.19, 9.77, 10.95], [8.85, 9.85, 8.85], [3.64, 2.57, 6.56], [5.82, 1.04, 5.15], [8.29, 10.67, 3.52], [2.44, 6.01, 4.75], [9.96, 4.04, 7.25], [9.74, 0.89, 7.34], [4.94, 9.11, 7.84], [2.98, 8.32, 6.04], [4.12, 2.35, 0.54], [3.55, 11.19, 5.92], [10.62, 8.93, 10.74], [7.66, 3.3, 9.36]], "Sr": [[5.59, 2.86, 2.66], [11.09, 8.77, 7.74], [2.05, 0.76, 7.97], [1.88, 3.23, 3.34], [4.58, 4.77, 0.02]]}}, "density": {"method": "The volume that VASP's r²SCAN+rVV10 gave after the learned potential's quench.", "known_error": "It was 4% from the measured density (root mean square) in 45 oxide glasses and dense films.", "g_per_cm3": 4.94}, "thermal_conductivity": {"method": "Calculated by the harmonic theory of Allen and Feldman, in r²SCAN+rVV10 without spin, by our plane-wave PAW DFT code. That relaxed the cell's atoms again at its volume, to 0.003 eV/Å, and found its force constants by perturbation theory, at 500 eV and Γ. They were interpolated to 4×4×4 wavevectors, with the long-ranged forces of the Born charges. A mode's diffusivity sums its couplings to the others by the heat flux, and we gave that sum's delta function a Gaussian's standard deviation of 1.1 meV, which is four spacings of the lower half of the modes. The modes have Bose–Einstein statistics, and the structure is frozen at every temperature. Anharmonicity, the long free paths of sound waves, any electrons' heat and a film's interfaces are left out.", "known_error": "It usually reads low, and it failed its check on films. For about 55 bulk oxide glasses at room temperature, it gave a median 0.8 of the measured value, and 0.65 to 1.1 for eight in ten. About a quarter of those were measured as diffusivities, which we multiplied by our own heat capacities. For 19 oxide and nitride films the median was 0.8 too, but that range was 0.5 to 1.6, and it predicted the changes between one laboratory's films no better than assuming none. In–Zn and In–Ga–Zn oxides read 0.45 to 0.75, and no oxide of Hf or Zr could be checked. Other temperatures are nearly unchecked, and the cold values can be much lower still, as Si₃N₄'s was at 100 K.", "at_300_k_w_per_m_k": 0.675, "along_x_y_and_z_at_300_k_w_per_m_k": [0.679, 0.584, 0.762], "by_temperature_w_per_m_k": {"100 K": 0.335, "150 K": 0.465, "200 K": 0.559, "250 K": 0.627, "300 K": 0.675, "400 K": 0.738, "500 K": 0.773, "600 K": 0.795}}, "dielectric_response": {"method": "Perturbation theory in r²SCAN+rVV10 by our DFT code, on a shifted 2×2×2 mesh, with the ions' part from the harmonic modes at Γ. One soft mode can dominate that part in a cell.", "known_error": "These weren't themselves checked against measurements. In 356 oxide cells both constants were a median 2% above those of a method in VASP, whose static constant erred by about 25% against measured oxides. That one was 1.6 to 1.8 times too high for five of nine films with much La or Zr, and only 0.4 to 0.6 of the four highest measured constants, those of Nb₂O₅, SrTa₂O₆, LaLuO₃ and a bismuth borate.", "electronic_dielectric_constant": 3.18, "static_dielectric_constant": 11.9, "mean_born_charges_e": {"Al": 2.64, "Ba": 2.69, "Hf": 4.4, "O": -2.05, "Sr": 2.44}}, "run_times": ["r²SCAN+rVV10 relaxation, perturbation theory with a field and Allen–Feldman sums in our DFT code (101 atoms): 590 s on 16 vCPUs (AMD EPYC)."]}